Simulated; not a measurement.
{"fragment": "HCN", "formula": "CHN", "face": "RuAl(110)", "about": "Part of a network of reactions for the thermal atomic layer deposition of RuAl on itself. The slab was cut from the crystal at rev-vdW-DF2's lattice (a = 2.993 Å), and is 6.3 Å thick, with its lowest 50% of atoms held and Al and Ru outermost. In rev-vdW-DF2 its surface energy is 42% above that of the lowest face that was tried, (100), at chemical potentials midway between those of the film's equilibria with its two neighbouring solids. In rev-vdW-DF2's tests of this slab with Cl, CO and an adatom, a finer k-mesh than the energies' moved an energy of adsorption by up to 0.007 eV (0.4%), a wider cell (where the site was the same) by 0.01 eV (0.6%), and more held layers by 0.05 eV (2.7%), where the percentages are of those energies' mean size. The clean slab has no moment in rev-vdW-DF2, but r²SCAN+rVV10 has a magnetic state that is 1 meV an atom lower, which isn't used.", "method": "Plane-wave PAW DFT. rev-vdW-DF2 made the structures and vibrations, from starts that learned potentials proposed, and r²SCAN+rVV10, optB88-vdW and RPBE are single points on those structures. optB88-vdW is close kin to rev-vdW-DF2, so their agreement shows little, and RPBE has no dispersion, so it binds large fragments too weakly. A star marks what is adsorbed. Each fragment is alone in its cell on a clean face, where a film that grows is crowded and rough. Energies are electronic, with no zero-point energy unless they say so. The slab is Al32Ru32, with its lowest 32 atoms held, in a cell of 1.01 nm² by 22.5 Å, with a dipole correction. Its k-mesh is 2×2 shifted for structures and 3×3 for energies, which are extrapolated from a Gaussian smearing of 0.2 eV. Each energy had a search for lower electronic states. rev-vdW-DF2's also tested for a magnet, and the other methods have spin only where it found one. Free molecules and solids were relaxed in rev-vdW-DF2 too, in cells and meshes of their own, and each method has one cutoff for them and the slab. Atoms count as bonded within 1.22 times the sum of their covalent radii plus 0.1 Å, and hollows of different stacking aren't told apart. Wavenumbers are with the slab held still, so by the reduced mass the stretch of a bond to one of its atoms is too low, by up to about half where that atom is much the lighter.", "search": "The learned potential PET-MAD relaxed 40 starts, which were made by docking it at random sites. It then tried 16 changes to the lowest. Another learned potential relaxed 96 more starts. DFT relaxed 2 of the proposed structures.", "known_errors": ["Against 9 binding energies of H, O and small molecules on Ru, Rh and Ir, derived from measurements, the mean absolute error was 0.33 eV (29% of the mean size) in rev-vdW-DF2, 0.49 (43%) in r²SCAN+rVV10, 0.33 (29%) in optB88-vdW and 0.29 (25%) in RPBE. In rev-vdW-DF2, all of them were too strong. RPBE's error is mostly that of NH₃ and two alkanes, which it binds too weakly or not at all. In rev-vdW-DF2, 7 differences between them of over 0.2 eV (0.61 on average) were 25% off, and 100% had the right sign. So rev-vdW-DF2 missed our pass mark (0.2 eV and 25%, with differences under 50% off and 85% right in sign). Trends between faces are barely tested. No measured case had a halogen, a precursor or a large ligand, or was on Mo or a compound.", "A random 75 early fragments were searched again, about three times as hard and from another seed. In rev-vdW-DF2 that found a state over 0.1 eV lower (3% of a mean formation energy) in 6 of them, by at most 0.8 eV. The larger ones among them had had about 50 to 65 starts on PET-MAD, where later ones have 112."], "first_starts_that_became_something_else_on_PET-MAD": {"CN* + H*": 2}, "adsorption_energy_eV": {"reaction": "HCN(g) → HCN*", "rev-vdW-DF2": -2.29, "r²SCAN+rVV10": -2.58, "optB88-vdW": -2.16, "RPBE": -1.48, "range": "1.10 eV, 52% of their mean size (0.42 eV without RPBE)", "signs": "agree"}, "formation_energy_eV": {"reaction": "CH4(g) + NH3(g) → HCN* + 3 H2(g)", "rev-vdW-DF2": 0.92, "r²SCAN+rVV10": 1.0, "optB88-vdW": 0.94, "RPBE": 1.73, "range": "0.81 eV, 71% of their mean size (0.08 eV without RPBE)", "signs": "agree"}, "desorption": {"about": "Whole, by detailed balance with an ideal gas, assuming that every collision sticks with no barrier, on 15 sites a nm². It may react sooner. The adsorbate's atoms vibrate harmonically on a rigid slab, with imaginary modes and those under 50 cm⁻¹ raised to that, which understates the entropy of what is loosely bound.", "°C": [200, 300, 400], "rev-vdW-DF2_zero_point_change_on_adsorbing_eV": 0.06, "free_energy_of_adsorption_at_10_Pa_eV": {"rev-vdW-DF2": [-1.03, -0.77, -0.51], "r²SCAN+rVV10": [-1.32, -1.06, -0.81], "optB88-vdW": [-0.89, -0.63, -0.38], "RPBE": [-0.21, 0.05, 0.3]}, "log10_rate_constant_per_s": {"rev-vdW-DF2": [-6.7, -2.6, 0.3], "r²SCAN+rVV10": [-9.9, -5.2, -1.9], "optB88-vdW": [-5.3, -1.4, 1.3], "RPBE": [1.9, 4.6, 6.4], "range": [11.8, 9.8, 8.3], "range_without_RPBE": [4.6, 3.8, 3.2]}}, "in_rev-vdW-DF2": {"bonded": "C to 1 Al and 2 Ru; N to 1 Al and 2 Ru", "bonds_to_the_slab_Å": {"C1–Ru(s)": [2.13, 2.13], "C1–Al(s)": [2.23], "N3–Al(s)": [1.89], "N3–Ru(s)": [2.13, 2.13]}, "own_bonds_Å": {"C1–H2": 1.1, "C1–N3": 1.34}, "bader_charge_e": -1.34, "bader_charges_e": {"C1": -0.08, "H2": 0.1, "N3": -1.36}, "work_function_eV": {"clean": 4.91, "with_it": 4.77}, "d_band_centre_of_the_bonded_atoms_when_clean_eV": -0.83, "largest_move_of_a_slab_atom_Å": 0.15, "wavenumbers_cm-1": "297 306 376 406 482 733 1057 1284 3004", "poses_and_their_eV_above_it_on_the_structures_mesh": [["C to 1 Al and 2 Ru; N to 1 Al and 2 Ru", 0.0], ["C to 2 Al and 1 Ru; N to 2 Al and 1 Ru", 0.58]], "structure_Å": "C1 0.00 0.00 1.45; H2 0.36 -0.26 2.46; N3 -1.08 0.76 1.25; Al(s) 1.36 -0.96 -0.03; Ru(s) 0.50 1.53 0.05; Ru(s) -1.27 -0.98 0.05; Al(s) -2.26 1.60 0.03"}, "run_times": ["a search for a fragment's poses with the learned potential PET-MAD (67 atoms): 150 s on 16 vCPUs (Intel Xeon).", "relaxations with a learned potential, and not DFT (67 atoms): 4 s on one shared H100.", "rev-vdW-DF2 relaxation of a slab, 3 runs (64 to 67 atoms): 22 to 59 s each on 16 vCPUs (AMD EPYC).", "rev-vdW-DF2 single point on a slab, with a search for lower electronic states, 3 runs (64 to 67 atoms): 40 to 566 s each on 16 vCPUs (AMD EPYC, Intel Xeon).", "r²SCAN+rVV10 single point on a slab, with a search for lower electronic states, 2 runs (64 to 67 atoms): 60 to 123 s each on 16 vCPUs (AMD EPYC, Intel Xeon).", "optB88-vdW single point on a slab, with a search for lower electronic states, 2 runs (64 to 67 atoms): 31 to 61 s each on 16 vCPUs (Intel Xeon).", "RPBE single point on a slab, with a search for lower electronic states, 2 runs (64 to 67 atoms): 22 s each on 16 vCPUs (Intel Xeon).", "rev-vdW-DF2 force constants of an adsorbate by finite differences in the DFT code (67 atoms): 563 s on 16 vCPUs (Intel Xeon)."]}